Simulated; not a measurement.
{"material": "amorphous SiO₂/largely crystalline HfO₂ with an oxide layer of 50% In and 50% Li, at 3.6×10¹⁴ cations/cm²", "family": "thinner and thicker dipole layers between amorphous silica and largely crystalline hafnia", "design": {"dopant": "Li", "codopant": "In", "share": 50, "cations": 4}, "added_cations_1e14_per_cm2": {"In": 1.81, "Li": 1.81}, "method": "Learned potentials made this structure. NEP89 quenched the two films, and PET-MAD relaxed them, and then, with every mass set to 25 u, melted the middle of the stack at 5000 K, held it at 3200 K for 4.5 ps, cooled it to 1400 K in 9 ps and then to 100 K, and relaxed it. r²SCAN at 500 eV (PAW, Γ point, dipole correction) then relaxed it for up to 12 steps, towards 0.12 eV/Å. Atoms tagged 0 stayed where the potentials put them, and those tagged 2 moved as one body. The undoped stacks' and crystalline oxides' values were calculated beforehand in the DFT code, with the same PAW files. A threshold shift is the vacuum step of a blank, which is the same stack with a layer of HfO₂, less this stack's. The blank's layer has as many cations as this one. What HSE06 adds to the blank is taken from a blank with eight. No cell was tested for whether bonds still join the silica to the hafnia.", "check_against_measurements": "At this dose the method failed its check. With La, Al and Y, mean shifts from the blank were 0.165 V off, where predicting no shift gives 0.166, though the three came out in the measured order. From the stack with no layer, which wasn't the check's zero, they were 0.05 V off. The measured values were interpolated or scaled from other doses, and the other elements and quantities are unchecked at this one. No measured shift was compared for In. No measured shift was compared for Li.", "limits": "There is no silicon channel, gate metal or fixed charge, and the layer was put at the interface by hand. The potentials have no explicit long-range electrostatics. PET-MAD's energies favour large dipoles more than r²SCAN's do, so it probably exaggerates differences between layers. The slab's free faces can set its gap. The melt's height is fixed by an assumed volume for each oxide, which the added thickness mostly repeats.", "note": "This is one small glass. Its step scatters from glass to glass by 0.6 to 1.2 V, depending on the layer, so only the mean of many is a prediction. A state's shares are as the DFT code divides it among the atoms, and another division would give other shares.", "zero_of_the_shifts": "The blank only adds HfO₂ to HfO₂, which should shift nothing, yet its vacuum step lies 0.21 ± 0.05 V from that of the stack with no layer, for an unknown cause. So the zero of these shifts is unsure by about that much, and those from the blank were mostly more negative than the measured ones.", "threshold_shift_of_all_cells_V": {"mean": -0.477, "standard_error": 0.083, "cells": 128, "mean_from_the_stack_with_no_layer": -0.264}, "r2SCAN": {"vacuum_step_hafnia_less_silica_eV": -2.018, "slab_gap_eV": 3.517, "highest_filled_state_shares": {"O": 0.93, "Si": 0.03, "Hf": 0.01, "Li": 0.03, "In": 0.0}, "lowest_empty_state_shares": {"O": 0.48, "Si": 0.02, "Hf": 0.33, "Li": 0.0, "In": 0.17}, "threshold_shift_V": 1.693, "largest_force_left_eV_per_angstrom": 0.087, "dopants": {"In": {"effective_coordination_number": 4.46, "oxygen_bond_angstrom": 2.119, "share_of_its_oxygens_on_Si": 0.4, "share_of_its_oxygens_on_Hf": 0.8}, "Li": {"effective_coordination_number": 2.32, "oxygen_bond_angstrom": 1.942, "share_of_its_oxygens_on_Si": 0.75, "share_of_its_oxygens_on_Hf": 0.5}}, "Si_O_Si_bridges": 42, "oxygens_on_one_Si": 12, "O_O_bonds": 0}, "structure_from_the_learned_potentials": {"cell_angstrom": [10.5, 10.5, 28.0], "elements": "O Si O O O O Si O O O Si O O O Si O O Si O Si O Si O O O Si O Si Si O Si Si O O O O Si O O O O O Si O O O O O Si Si Si Si O O O O O O O O Si O O Si Si Si O O Si O Si O Hf O O O Hf Hf Hf O O O Hf Hf O O O Hf Hf O O Hf O O O O Hf O O Hf Hf Hf O O O O O O Hf O Hf O O O O O Hf O Hf Hf O Hf O Hf O O O O O O Hf O Hf O O O O O Hf Hf O O O O O Li In O O Li In O", "tags": "10101111011001011011101010001011110111000010000100101010010000010110110022222221112212211212111112211222112221112121212121212121221122121211121111111111", "positions_angstrom": [[2.108, 2.862, 15.576], [9.276, 6.598, 9.032], [5.647, 10.479, 10.559], [2.996, 5.014, 5.315], [7.398, 1.711, 11.425], [9.902, 8.134, 11.953], [0.083, 1.501, 12.154], [9.836, 0.146, 12.63], [1.563, 6.036, 7.046], [8.813, 6.228, 10.535], [4.211, 7.66, 15.716], [9.256, 2.443, 7.6], [2.486, 1.594, 9.04], [3.963, 1.18, 13.723], [8.118, 1.306, 7.489], [8.164, 9.831, 10.789], [4.726, 8.019, 10.909], [5.619, 5.34, 8.586], [3.257, 10.103, 11.738], [4.308, 9.582, 10.616], [2.131, 4.53, 13.37], [3.418, 9.474, 7.569], [3.156, 6.012, 11.45], [8.483, 7.932, 8.514], [7.065, 3.91, 12.6], [4.455, 5.193, 6.018], [5.246, 6.572, 5.656], [1.819, 4.564, 6.383], [6.059, 4.841, 13.446], [4.248, 5.209, 7.676], [2.733, 0.305, 13.129], [1.459, 2.577, 9.852], [0.625, 5.754, 11.621], [0.397, 1.582, 10.573], [0.328, 7.123, 8.979], [5.564, 6.125, 12.602], [8.882, 9.392, 12.204], [2.152, 3.597, 10.912], [0.644, 3.569, 8.887], [4.739, 2.2, 7.732], [10.146, 8.079, 6.605], [4.772, 8.794, 6.994], [9.724, 6.512, 11.861], [6.522, 4.073, 8.067], [7.016, 1.912, 6.455], [3.622, 9.763, 9.172], [6.17, 6.789, 8.114], [7.873, 9.053, 13.397], [5.922, 2.996, 6.976], [5.887, 7.631, 6.741], [7.141, 0.541, 10.366], [8.675, 8.676, 7.088], [3.169, 6.785, 14.849], [8.685, 10.321, 7.137], [5.083, 8.814, 15.017], [0.257, 4.085, 6.28], [2.465, 3.141, 6.904], [9.047, 6.028, 13.234], [2.119, 8.528, 7.423], [7.323, 1.287, 8.904], [10.026, 3.853, 7.733], [3.101, 0.407, 6.836], [5.366, 3.873, 5.716], [4.691, 6.443, 11.268], [0.922, 7.451, 7.485], [7.938, 2.543, 12.67], [4.834, 4.16, 14.27], [9.201, 5.213, 8.134], [2.004, 4.933, 11.836], [5.345, 5.448, 10.15], [3.167, 1.871, 7.584], [7.318, 8.254, 6.251], [9.68, 2.439, 21.155], [8.326, 9.443, 22.616], [3.075, 5.939, 22.625], [8.325, 5.939, 22.617], [9.693, 5.938, 21.148], [7.024, 4.186, 22.254], [9.693, 9.44, 21.147], [9.217, 5.815, 18.993], [4.369, 2.474, 19.078], [5.383, 6.731, 16.427], [1.778, 7.689, 22.255], [7.03, 7.69, 22.247], [6.987, 5.346, 14.73], [8.267, 0.703, 20.665], [5.876, 2.441, 22.683], [8.014, 1.887, 16.016], [9.009, 7.637, 18.221], [3.017, 4.182, 20.674], [9.892, 2.826, 18.902], [1.771, 0.691, 22.262], [7.726, 1.808, 14.081], [8.478, 7.385, 16.206], [1.509, 1.448, 12.916], [8.746, 4.024, 16.499], [5.877, 4.688, 16.333], [0.623, 2.439, 22.685], [5.546, 4.187, 20.87], [4.092, 2.262, 15.324], [3.158, 4.083, 18.559], [4.441, 5.94, 21.153], [0.297, 4.187, 20.872], [5.885, 5.944, 22.675], [4.017, 5.984, 19.052], [7.564, 2.006, 18.167], [3.03, 7.691, 20.671], [5.545, 0.693, 20.871], [4.429, 2.441, 21.162], [3.389, 8.063, 17.085], [3.346, 0.689, 18.491], [2.004, 2.262, 18.366], [5.886, 9.438, 22.677], [0.447, 5.635, 15.294], [5.556, 7.691, 20.859], [1.539, 4.674, 17.495], [7.024, 0.692, 22.254], [7.037, 8.576, 18.297], [4.44, 9.441, 21.155], [7.628, 0.031, 18.629], [3.067, 2.442, 22.643], [2.141, 8.106, 18.617], [8.268, 4.18, 20.666], [8.238, 4.005, 18.589], [0.634, 5.943, 22.679], [9.313, 9.566, 18.97], [3.074, 9.442, 22.627], [3.951, 4.289, 16.681], [0.297, 0.694, 20.872], [3.016, 0.703, 20.676], [2.269, 4.929, 15.274], [3.957, 0.859, 16.66], [1.772, 4.186, 22.261], [8.317, 2.441, 22.634], [1.767, 9.944, 18.562], [0.308, 7.69, 20.862], [6.069, 2.698, 16.044], [8.28, 7.692, 20.661], [9.035, 5.732, 15.168], [0.559, 2.88, 17.226], [7.643, 10.455, 16.542], [0.633, 9.437, 22.678], [4.431, 9.437, 19.085], [2.039, 9.774, 14.127], [9.575, 2.747, 12.531], [1.969, 8.006, 13.923], [7.104, 8.868, 15.24], [0.445, 7.58, 17.881], [6.591, 5.031, 18.126], [0.727, 0.561, 14.823], [5.303, 7.52, 18.423], [10.024, 1.595, 16.068]]}, "structure_after_r2SCAN": {"cell_angstrom": [10.5, 10.5, 28.0], "elements": "O Si O O O O Si O O O Si O O O Si O O Si O Si O Si O O O Si O Si Si O Si Si O O O O Si O O O O O Si O O O O O Si Si Si Si O O O O O O O O Si O O Si Si Si O O Si O Si O Hf O O O Hf Hf Hf O O O Hf Hf O O O Hf Hf O O Hf O O O O Hf O O Hf Hf Hf O O O O O O Hf O Hf O O O O O Hf O Hf Hf O Hf O Hf O O O O O O Hf O Hf O O O O O Hf Hf O O O O O Li In O O Li In O", "tags": "10101111011001011011101010001011110111000010000100101010010000010110110022222221112212211212111112211222112221112121212121212121221122121211121111111111", "positions_angstrom": [[2.293, 3.011, 15.583], [9.276, 6.598, 9.032], [5.679, 10.519, 10.558], [2.996, 5.014, 5.315], [7.434, 1.757, 11.438], [9.986, 8.189, 11.884], [0.155, 1.528, 12.168], [9.91, 0.178, 12.638], [1.563, 6.036, 7.046], [8.845, 6.25, 10.549], [4.37, 7.823, 15.685], [9.256, 2.443, 7.6], [2.486, 1.594, 9.04], [4.054, 1.311, 13.702], [8.118, 1.306, 7.489], [8.215, 9.886, 10.792], [4.774, 8.065, 10.888], [5.619, 5.34, 8.586], [3.326, 10.16, 11.754], [4.343, 9.622, 10.606], [2.223, 4.624, 13.351], [3.418, 9.474, 7.569], [3.235, 6.06, 11.444], [8.483, 7.932, 8.514], [7.178, 3.996, 12.574], [4.455, 5.193, 6.018], [5.246, 6.572, 5.656], [1.819, 4.564, 6.383], [6.195, 4.946, 13.422], [4.248, 5.209, 7.676], [2.838, 0.395, 13.14], [1.486, 2.602, 9.85], [0.705, 5.802, 11.56], [0.458, 1.595, 10.59], [0.328, 7.123, 8.979], [5.673, 6.218, 12.576], [8.961, 9.432, 12.183], [2.199, 3.636, 10.889], [0.644, 3.569, 8.887], [4.739, 2.2, 7.732], [10.146, 8.079, 6.605], [4.772, 8.794, 6.994], [9.814, 6.567, 11.824], [6.522, 4.073, 8.067], [7.016, 1.912, 6.455], [3.622, 9.763, 9.172], [6.17, 6.789, 8.114], [7.985, 9.067, 13.393], [5.922, 2.996, 6.976], [5.887, 7.631, 6.741], [7.173, 0.579, 10.38], [8.675, 8.676, 7.088], [3.337, 6.918, 14.832], [8.685, 10.321, 7.137], [5.23, 8.979, 14.983], [0.257, 4.085, 6.28], [2.465, 3.141, 6.904], [9.196, 6.096, 13.228], [2.119, 8.528, 7.423], [7.323, 1.287, 8.904], [10.026, 3.853, 7.733], [3.101, 0.407, 6.836], [5.366, 3.873, 5.716], [4.767, 6.494, 11.254], [0.922, 7.451, 7.485], [8.017, 2.608, 12.652], [4.964, 4.268, 14.243], [9.201, 5.213, 8.134], [2.078, 4.984, 11.804], [5.38, 5.458, 10.153], [3.167, 1.871, 7.584], [7.318, 8.254, 6.251], [9.86, 2.61, 21.144], [8.505, 9.614, 22.604], [3.254, 6.11, 22.614], [8.504, 6.109, 22.606], [9.872, 6.109, 21.137], [7.203, 4.357, 22.243], [9.872, 9.611, 21.135], [9.406, 5.984, 18.98], [4.544, 2.64, 19.069], [5.562, 6.903, 16.388], [1.958, 7.859, 22.244], [7.209, 7.86, 22.235], [7.128, 5.461, 14.699], [8.446, 0.874, 20.654], [6.055, 2.612, 22.672], [8.17, 2.029, 16.008], [9.19, 7.799, 18.198], [3.196, 4.352, 20.663], [10.077, 2.996, 18.903], [1.95, 0.862, 22.251], [7.816, 1.908, 14.086], [8.667, 7.521, 16.189], [1.578, 1.499, 12.937], [8.925, 4.162, 16.489], [6.027, 4.842, 16.327], [0.802, 2.61, 22.673], [5.725, 4.357, 20.859], [4.255, 2.396, 15.293], [3.323, 4.24, 18.537], [4.62, 6.11, 21.141], [0.476, 4.357, 20.861], [6.064, 6.115, 22.664], [4.2, 6.149, 19.039], [7.763, 2.154, 18.162], [3.209, 7.862, 20.66], [5.724, 0.864, 20.859], [4.608, 2.611, 21.15], [3.564, 8.212, 17.071], [3.524, 0.853, 18.474], [2.177, 2.411, 18.343], [6.066, 9.608, 22.665], [0.599, 5.76, 15.298], [5.735, 7.862, 20.847], [1.7, 4.834, 17.501], [7.203, 0.863, 22.243], [7.219, 8.713, 18.263], [4.62, 9.612, 21.143], [7.779, 0.183, 18.626], [3.246, 2.613, 22.632], [2.304, 8.24, 18.599], [8.447, 4.351, 20.655], [8.426, 4.173, 18.571], [0.813, 6.113, 22.668], [9.471, 9.727, 18.965], [3.254, 9.613, 22.615], [4.111, 4.454, 16.666], [0.476, 0.864, 20.86], [3.195, 0.874, 20.665], [2.424, 5.07, 15.235], [4.149, 1.012, 16.652], [1.951, 4.357, 22.25], [8.496, 2.612, 22.623], [1.971, 10.077, 18.583], [0.487, 7.861, 20.851], [6.235, 2.858, 16.055], [8.46, 7.862, 20.65], [9.191, 5.856, 15.154], [0.725, 3.037, 17.211], [7.81, 10.598, 16.541], [0.812, 9.607, 22.667], [4.669, 9.642, 19.067], [2.193, 9.866, 14.177], [9.652, 2.785, 12.51], [2.169, 8.105, 13.823], [7.253, 8.99, 15.257], [0.615, 7.764, 17.841], [6.778, 5.188, 18.103], [0.86, 0.635, 14.866], [5.456, 7.709, 18.381], [10.187, 1.754, 16.054]]}, "run_times": ["melt and quench of 2 cells with the learned potential PET-MAD, 64 runs (152 atoms): 3,425 to 6,943 s each on 4 vCPUs (AMD EPYC, Intel Xeon).", "r²SCAN relaxation, 128 runs (152 atoms): 103 to 882 s each on 16 vCPUs (AMD EPYC, Intel Xeon).", "HSE06 single point, 4 runs (152 atoms): 341 to 690 s each on 16 vCPUs (AMD EPYC, Intel Xeon)."]}